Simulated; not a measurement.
{"step": "SiI3CH2CHCH2* → SiI2CH2CHCH2* + I*", "face": "NiSi(010)", "about": "Part of a network of reactions for the thermal atomic layer deposition of NiSi on itself. The slab was cut from the crystal at rev-vdW-DF2's lattice (a = 5.156, b = 3.364, c = 5.600 Å), and is 6.7 Å thick, with its lowest 40% of atoms held and Ni and Si outermost. In rev-vdW-DF2 its surface energy is 16% above that of the lowest face that was tried, (111), at chemical potentials midway between those of the film's equilibria with its two neighbouring solids. In rev-vdW-DF2's tests of this slab with Cl, CO and an adatom, a finer k-mesh than the energies' moved an energy of adsorption by up to 0.01 eV (0.9%), a wider cell (where the site was the same) by 0.05 eV (3.9%), and more held layers by 0.03 eV (2.3%), where the percentages are of those energies' mean size. Large adsorbates in the wide cell also shift the top atoms sideways, by up to 0.5 Å, which those tests don't cover. ", "method": "Plane-wave PAW DFT in our DFT code. rev-vdW-DF2 made the structures and vibrations, from starts that learned potentials proposed, and r²SCAN+rVV10, optB88-vdW and RPBE are single points on those structures. optB88-vdW is close kin to rev-vdW-DF2, so their agreement shows little, and RPBE has no dispersion, so it binds large fragments too weakly. A star marks what is adsorbed. Each fragment is alone in its cell on a clean face, where a film that grows is crowded and rough. Energies are electronic, with no zero-point energy unless they say so. The slab is Ni40Si40, with its lowest 32 atoms held, in a cell of 1.16 nm² by 25 Å, with a dipole correction. Its k-mesh is 2×2 shifted for structures and 3×3 shifted for energies, which are extrapolated from a Gaussian smearing of 0.2 eV. Each energy had a search for lower electronic states. rev-vdW-DF2's also tested for a magnet, and the other methods have spin only where it found one. Wavenumbers are with the slab held still, so by the reduced mass the stretch of a bond to one of its atoms is too low, by up to about half where that atom is much the lighter. Reactants and products are each at their lowest found, and apart, from runs that aren't among those timed here. For a metal complex that any cycle doses, a whole silane, H2, O2, O3 and N2O, that is only among the forms in which it lands from the gas. Free molecules and solids were relaxed in rev-vdW-DF2 too, in cells and meshes of their own, and each method has one cutoff for them and the slab. Atoms count as bonded within 1.22 times the sum of their covalent radii plus 0.1 Å, and hollows of different stacking aren't told apart.", "search": "The learned potential PET-MAD began 18 scans and 40 guesses with the bonds half made, and refined the lowest, which it also tried at 24 other places. Another learned potential climbed from 32 copies of the lowest tops. DFT tried 2 of the lowest paths, and a lower one may exist. Moves between sites and conformers are taken to be faster than the step. One calculator jumped between all these structures, which is the likely cause of any warning on its trajectory's energy.", "known_errors": ["Against 15 barriers of small molecules on Ru, Rh, Ir and NiAl, derived from measurements (three are those of functionals that match molecular beams, one of them RPBE), the mean absolute error was 0.41 eV (46% of the mean size) in rev-vdW-DF2, 0.50 (55%) in r²SCAN+rVV10, 0.35 (39%) in optB88-vdW and 0.16 (18%) in RPBE. On average rev-vdW-DF2 put the 7 from the gas 0.56 eV (77%) too low, the 5 splittings on the surface 0.29 eV (31%) too low and the 3 recombinations 0.28 eV (22%) too high. In rev-vdW-DF2, 29 differences between them of over 0.2 eV (0.87 on average) were 58% off, and 86% had the right sign. So rev-vdW-DF2 missed our pass mark (0.2 eV and 25%, with differences under 50% off and 85% right in sign). RPBE met it. Trends between faces are barely tested. No measured case had a halogen, a precursor or a large ligand, or was on Mo or a silicide.", "A random 162 steps were searched again on PET-MAD alone, about three times as hard and from another seed. In rev-vdW-DF2 its top was over 0.1 eV lower (about 14% of a typical barrier) in 24, and that much higher in 11. Only 10 of the lower ones were converged saddles that lead to the products, and those were at most 0.5 eV lower.", "As a test of the program alone, VASP made r²SCAN+rVV10 single points on the same structures for 1099 steps of smaller fragments without spin. Its barriers differed from our DFT code's by a mean 0.004 eV (0.6% of their mean size), and by at most 0.03."], "outcome": "The top is a saddle that was converged on DFT's forces, with a negative curvature along its mode. DFT relaxations from its two sides gave the structures before and after it. Those could stop at 0.05 eV/Å, so either may be a shelf and no true minimum.", "top_above_the_reactants_eV": {"rev-vdW-DF2": 0.19, "r²SCAN+rVV10": 0.23, "optB88-vdW": 0.21, "RPBE": 0.26, "range": "0.07 eV, 31% of their mean size (0.04 eV without RPBE)"}, "top_above_the_free_molecule_eV": {"rev-vdW-DF2": -2.16, "r²SCAN+rVV10": -2.5, "optB88-vdW": -2.12, "RPBE": -0.28, "range": "2.22 eV, 126% of their mean size (0.38 eV without RPBE)", "signs": "agree"}, "reaction_energy_eV": {"rev-vdW-DF2": -1.62, "r²SCAN+rVV10": -1.87, "optB88-vdW": -1.58, "RPBE": -1.4, "range": "0.47 eV, 29% of their mean size (0.29 eV without RPBE)", "signs": "agree"}, "rates": {"about": "By transition-state theory, at kT/h over the highest in free energy of the top and the two sides, with no tunnelling, diffusion or count of equivalent paths. Where two fragments meet, a constant is per site, and is to be multiplied by both coverages. The adsorbate's atoms vibrate harmonically on a rigid slab, with imaginary modes and those under 50 cm⁻¹ raised to that, which understates the entropy of what is loosely bound.", "°C": [200, 300, 400], "forward": {"rev-vdW-DF2_zero_point_change_to_the_top_eV": -0.02, "rev-vdW-DF2_prefactor_over_the_top_at_300_°C_per_s": "6.6e+12", "log10_rate_constant_per_s": {"rev-vdW-DF2": [10.9, 11.3, 11.5], "r²SCAN+rVV10": [10.5, 10.9, 11.2], "optB88-vdW": [10.7, 11.1, 11.4], "RPBE": [10.2, 10.7, 11.0], "range": [0.7, 0.6, 0.5], "range_without_RPBE": [0.4, 0.4, 0.3]}}, "backward": {"rev-vdW-DF2_zero_point_change_to_the_top_eV": -0.01, "rev-vdW-DF2_prefactor_over_the_top_at_300_°C_per_s": "7.4e+12", "log10_rate_constant_per_s": {"rev-vdW-DF2": [-6.4, -3.0, -0.6], "r²SCAN+rVV10": [-9.4, -5.5, -2.8], "optB88-vdW": [-6.1, -2.8, -0.4], "RPBE": [-4.7, -1.6, 0.6], "range": [4.7, 3.9, 3.4], "range_without_RPBE": [3.3, 2.7, 2.4]}}, "from_the_gas": {"about": "Of an ideal gas that is trapped at every collision, and then either leaves or takes this step, on 15 sites a nm².", "collisions_per_site_and_s_at_10_Pa": [3800.0, 3500.0, 3200.0], "log10_chance_per_collision": {"rev-vdW-DF2": [0.0, 0.0, 0.0], "r²SCAN+rVV10": [0.0, 0.0, 0.0], "optB88-vdW": [0.0, 0.0, 0.0], "RPBE": [-4.8, -5.2, -5.5], "range": [4.8, 5.2, 5.5], "range_without_RPBE": [0.0, 0.0, 0.0]}}}, "in_rev-vdW-DF2": {"apart": {"SiI3CH2CHCH2*": "C to 1 Si (×2); I to 1 Ni (×2)", "SiI2CH2CHCH2*": "C to 1 Si (×2); Si to 1 Si; I to 1 Ni", "I*": "I to 1 Ni and 2 Si"}, "along_the_path": {"before": {"eV_against_the_top_on_the_structures_mesh": -0.17, "parting_Si9–I10_Å": 2.52, "bonded": "C to 1 Si (×2); I to 1 Ni (×2)"}, "top": {"eV_against_the_top_on_the_structures_mesh": 0.0, "parting_Si9–I10_Å": 2.77, "bonded": "C to 1 Si (×2); I to 1 Ni and 1 Si; I to 1 Ni"}, "after": {"eV_against_the_top_on_the_structures_mesh": -1.3, "parting_Si9–I10_Å": 4.16, "bonded": "C to 1 Si (×2); Si to 1 Ni and 1 Si; I to 1 Si (×2)"}}, "at_the_top": {"bonds_to_the_slab_Å": {"C1–Si(s)": [1.91], "C4–Si(s)": [1.96], "I10–Ni(s)": [2.74], "I10–Si(s)": [2.82], "I11–Ni(s)": [2.73]}, "own_bonds_Å": {"C1–C4": 1.54, "C4–C6": 1.53, "C6–Si9": 1.9, "Si9–I10": 2.77, "Si9–I11": 2.56, "Si9–I12": 2.52}, "bader_charge_e": -1.37, "bader_charges_e": {"C1": -0.65, "C4": -0.56, "C6": -0.66, "Si9": 1.42, "I10": -0.23, "I11": -0.33, "I12": -0.45}, "work_function_eV": {"clean": 5.01, "with_it": 4.71}, "d_band_centre_of_the_bonded_atoms_when_clean_eV": -1.77, "largest_move_of_a_slab_atom_Å": 0.26, "wavenumbers_cm-1": "49i 18 32 39 46 57 69 77 85 117 143 196 264 293 318 385 456 565 667 697 739 936 998 1009 1044 1105 1164 1207 1257 1361 1373 2891 2893 2916 2943 2954", "structure_Å": "C1 0.00 0.00 1.75; H2 0.84 0.70 1.91; H3 -0.74 0.19 2.54; C4 0.53 -1.45 1.83; H5 -0.32 -2.15 1.94; C6 1.47 -1.58 3.02; H7 2.14 -0.70 3.08; H8 0.91 -1.61 3.97; Si9 2.71 -3.02 3.07; I10 5.22 -2.37 2.14; I11 1.58 -5.26 2.52; I12 3.29 -3.24 5.51; Si(s) -0.77 0.52 0.07; Si(s) 1.35 -1.86 0.10; Si(s) 6.91 -2.01 -0.09; Ni(s) 3.47 -2.82 0.09; Ni(s) 2.69 -5.54 0.04"}}, "notes": ["SiI3CH2CHCH2* is taken as it lands from the gas, with no full bond from its Si to the slab. A form with one may be much lower, and may be the one in which it lands on another face."], "run_times": ["a search for a fragment's poses with the learned potential PET-MAD (92 atoms): 948 s on 16 vCPUs (AMD EPYC).", "a search for a step's saddles with the learned potential PET-MAD (92 atoms): 1,348 s on 16 vCPUs (AMD EPYC).", "rev-vdW-DF2 search for a saddle and its ends in our DFT code, with the learned potential PET-MAD choosing the steps, 2 runs (92 atoms): 378 to 681 s each on 16 vCPUs (AMD EPYC, Intel Xeon).", "rev-vdW-DF2 relaxation of a slab in our DFT code (80 atoms): 40 s on 16 vCPUs (Intel Xeon).", "rev-vdW-DF2 single point on a slab in our DFT code, with a search for lower electronic states, 3 runs (80 to 92 atoms): 38 to 545 s each on 16 vCPUs (Intel Xeon).", "r²SCAN+rVV10 single point on a slab in our DFT code, with a search for lower electronic states, 2 runs (80 to 92 atoms): 158 to 477 s each on 16 vCPUs (AMD EPYC, Intel Xeon).", "optB88-vdW single point on a slab in our DFT code, with a search for lower electronic states, 2 runs (80 to 92 atoms): 35 to 47 s each on 16 vCPUs (AMD EPYC).", "RPBE single point on a slab in our DFT code, with a search for lower electronic states, 2 runs (80 to 92 atoms): 28 to 51 s each on 16 vCPUs (AMD EPYC).", "searches for saddles and their ends with a learned potential, and not DFT (92 atoms): 27 s on one shared H100.", "rev-vdW-DF2 force constants of an adsorbate by finite differences in our DFT code, 2 runs (92 atoms): 811 to 1,676 s each on 16 vCPUs (AMD EPYC, Intel Xeon)."]}